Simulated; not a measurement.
{"formula": "Ba2Pt4In3Ge", "space_group": "P-4m2", "property": "optical response and colour of a metal", "method": {"name": "r²SCAN", "program": "dft", "known_error": "In our tests on 21 metals, its reflectance near 633 nm missed the measured one by 4 percentage points in the median, but by 19 to 28 in copper, TiN and AuAl₂, and in an earlier test by 38 in VN."}, "notes": ["The spectrum is that of independent particles, without local fields or spin–orbit coupling. The free electrons' damping isn't calculated, but taken as 0.1 eV. The transitions between bands are smeared by 0.1 eV, and their lifetimes, which would smooth peaks and dips, are left out.", "A reflectance is a flat surface's at normal incidence, and the colour is that of its mirror reflection in daylight. They and ε are means over polarisations. The film is free-standing and has that mean ε, and the sunlight is AM1.5G. The sphere is far smaller than the wavelength, and a value for a range is a mean over photon energy.", "The lowest plasmon is taken as the first energy at which ε₁ rises through zero with an ε₂ under 2, or under 5 if that zero is sharp. The strongest peak of energy loss can lie far higher. Over 8 eV ε₁ often grazes zero, so the plasmon can be many eV wide, and another zero could have counted. Its energy hasn't been tested against measurement."], "values": {"unscreened_plasma_energy_of_free_electrons_eV": 3.85, "least_unscreened_plasma_energy_over_polarisations_eV": 2.38, "polarisation_of_plasmon_and_onset": "across c", "lowest_plasmon_eV": 10.75, "interband_onset_eV": null, "reflectance_percent": {"450 nm": 45, "550 nm": 61, "633 nm": 65, "650 nm": 65}, "permittivity_at_633_nm": {"ε1": -10, "ε2": 15}, "interband_ε2": {"0.5 eV": 72, "0.75 eV": 38, "1 eV": 42, "1.25 eV": 33, "1.5 eV": 22, "2 eV": 14, "3 eV": 7.3, "5 eV": 6.2}, "plasmonic_quality_−ε1/ε2_at_633_nm": 0.68, "colour_CIELAB": {"L*": 82, "a*": 0, "b*": 15, "C*": 15}, "sunlight_absorbed_by_an_opaque_piece_percent": 37, "daylight_through_a_10_nm_film_percent": 37, "width_of_hyperbolic_range_eV": 0.0, "absorption_of_a_small_sphere_in_water_um2_per_um3": {"400 to 700 nm": 27, "700 to 1350 nm": 4.9}, "mean_interband_ε2_from_800_to_2500_nm": 38}, "structure": {"cell": {"a": 4.785, "c": 10.347}, "sites": [["Ba", "2g", 0, 0.5, 0.2443], ["Pt", "1a", 0, 0, 0], ["Pt", "1b", 0.5, 0.5, 0], ["Pt", "2g", 0, 0.5, 0.6122], ["In", "1c", 0.5, 0.5, 0.5], ["In", "2g", 0, 0.5, 0.8756], ["Ge", "1d", 0, 0, 0.5]], "relaxed_in": "r²SCAN", "starting_structure": "a calculated one from the Alexandria database"}, "ground_state": {"method": "r²SCAN", "program": "dft", "energy_above_hull_meV_per_atom": 61, "magnetic_order": "none"}, "notes_on_the_results": {"notes": ["The free electrons' plasma energy is 3.85 eV (4.4 across c and 2.4 along c). The plasmon is given for light polarised across c, where the crystal conducts best. That polarisation's ε₁ first rises through zero at 4.53 eV, but with an ε₂ of 4.9 that is too damped to count as a plasmon. With such a loss a zero counts only if its width is under a fifth of its energy, and this one's width is 2.67 eV. The lowest zero that is sharp, or has little loss, is the plasmon at 10.75 eV.", "Up to 8 eV, the mean ε₂ of the transitions between bands has a local peak of 6.9 at 5.2 eV. For light polarised across c, the ε₂ of the transitions between bands is already over 1 at 0.3 eV, the lowest energy that is looked at, so no onset is given. A clear window, in which it stays under 1 just above the plasmon, is looked for only where the plasmon lies under 5 eV.", "At 633 nm, depending on the polarisation, it reflects 67% across c and 61% along c, a contrast of 6 points.", "The absorption of a small sphere of it in water has no strong, clear peak between 0.5 and 5 eV, but rises to 60 μm² per μm³ by 5 eV. The sphere's plasmon needs ε₁ near −3.5 and a small ε₂.", "From 2.65 eV to 4.52 eV, ε₁ is negative for one polarisation and positive for another, and that is the widest of several such stretches. But to count as hyperbolic it has to be larger in size than ε₂ in both, and no such range is 0.05 eV wide. Within that stretch it comes nearest at 3.81 eV, where ε is −1.6 + 5.6i across c and 1.7 + 6.3i along c."]}, "run_times": {"this_property": ["r²SCAN single point with independent-particle optics (10 atoms, 294 k-points, 147-point k-mesh for the optics, 173 bands, k·p interpolation between the k-points): 3.6 min on 4 vCPUs (Intel Xeon)."]}}